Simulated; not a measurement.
{"formula": "Sr3In2N4", "space_group": "C2/c", "property": "relaxed structure and formation energy", "method": {"name": "r²SCAN", "program": "dft", "known_error": "On compounds other than oxides and halides in our tests, it missed measured formation enthalpies by 0.06 eV per atom and volumes by 1.6% on average. Its competing phases and elements may have used any of our builds. Put on one zero, their energies agreed within 0.13 meV per atom in nine of ten, but about one magnetic run in fifty ended in another state."}, "notes": ["A learned potential took the relaxation's first steps, and DFT finished it. No distortion of lower symmetry was looked for, except any that an order of spins or orbitals brings, so the crystal may be unstable against one.", "The hull is built from a list of measured and predicted phases of these elements, in the same method. Most of those were relaxed by a learned potential and then loosely by DFT, which in a few left the potential's cell as it was.", "A label such as Sr1 counts that element's sites, in the structure's order.", "The formation energy is relative to fcc Sr (ferromagnetic in r²SCAN, unlike the real metal; the moments lower that metal by about 8 meV per Sr atom), tetragonal In and N₂ molecules.", "The relaxed crystal is itself among the listed phases, one from the Materials Project.", "The gap in r²SCAN is typically 20 to 30% too narrow, by our tests."], "values": {"formation_energy_eV_per_atom": -0.534, "energy_above_hull_meV_per_atom": 110, "cohesive_energy_eV_per_atom": 3.79, "band_gap_eV": 1.23, "gap_is_direct": true, "least_direct_gap_eV": 1.23, "density_g_per_cm3": 5.69, "volume_Å3_per_atom": 17.78, "magnetic_order": "none", "dimensions_of_bonding": 3, "is_polar": false, "nearest_neighbours_Å": {"In–N": 2.17, "Sr–N": 2.57}, "neighbours": {"Sr1": "6 N (2 at 2.58, 2 at 2.77 and 2 at 2.83 Å) [SrN₆ octahedron, angles 80 to 102°]", "Sr2": "6 N (5 at 2.57 to 2.83 and 1 at 3.30 Å), 2 In at 3.15 and 3.24 Å and 1 Sr at 3.26 Å [SrN₆ octahedron, uneven bonds, angles 77 to 106°]", "In": "4 N at 2.17 to 2.28 Å and 1 In at 2.89 Å [InN₄ tetrahedron, angles 100 to 119°]", "N1": "2 In at 2.22 and 2.28 Å (80° apart) and 5 Sr (1 at 2.66, 3 at 2.83 and 1 at 3.30 Å)", "N2": "2 In at 2.17 and 2.18 Å (119° apart) and 4 Sr at 2.57 to 2.78 Å"}, "lowest_mixture_of_other_formulas": [{"formula": "SrN2", "space_group": "I4/mmm", "share_of_atoms": 0.667, "formation_energy_eV_per_atom": -0.654, "structure_is_from": "the Materials Project"}, {"formula": "SrIn2", "space_group": "P6_3/mmc", "share_of_atoms": 0.333, "formation_energy_eV_per_atom": -0.621, "structure_is_from": "the Materials Project"}], "energy_above_that_mixture_meV_per_atom": 110}, "structure": {"cell": {"a": 11.507, "b": 9.126, "c": 6.096, "beta": 90.76}, "sites": [["Sr", "4e", 0, 0.1042, 0.25], ["Sr", "8f", 0.1141, 0.3634, 0.5511], ["In", "8f", 0.2037, 0.1189, 0.8994], ["N", "8f", 0.1134, 0.3277, 0.0128], ["N", "8f", 0.1555, 0.0862, 0.5574]], "relaxed_in": "r²SCAN", "before_relaxation": {"source": "a calculated one from the Alexandria database", "space_group": "C2/c", "cell": {"a": 11.581, "b": 9.218, "c": 6.169, "beta": 90.77}, "sites": [["Sr", "4e", 0, 0.103, 0.25], ["Sr", "8f", 0.1142, 0.3628, 0.554], ["In", "8f", 0.2044, 0.1187, 0.8988], ["N", "8f", 0.1125, 0.3277, 0.0096], ["N", "8f", 0.1551, 0.0868, 0.5564]]}}, "notes_on_the_results": {"notes": ["Through its 6 N, Sr1 shares faces with 2 Sr, edges with 2 Sr and 4 In, and corners with 10 Sr (Sr–N–Sr 118 to 146°) and 4 In. Through its 6 N, Sr2 shares a face with 1 Sr, edges with 6 Sr and 3 In, and corners with 7 Sr (Sr–N–Sr 118 to 168°) and 6 In. Through its 4 N, In shares edges with 5 Sr and 1 In, and corners with 8 Sr and 2 In (In–N–In 119°).", "Learned potentials relaxed some other structures of this formula and put them higher, and DFT didn't calculate them, so one may still be lower. The nearest is in space group Pnna, and is estimated to lie about 40 meV per atom higher.", "No moments survive from a start with parallel spins.", "The band gap is direct, at Γ."]}, "run_times": {"relaxation_and_ground_state": ["The learned potential PET-MAD, first guess at the structure, which DFT may not use (18 atoms): 14 s on 4 vCPUs (AMD EPYC).", "r²SCAN single point (18 atoms, 30 k-points, spin-polarised): 30 s on 4 vCPUs (Intel Xeon).", "r²SCAN single point (18 atoms, 128 k-points): 7 s on 16 vCPUs (AMD EPYC).", "r²SCAN relaxation (18 atoms, 30 k-points, 5 steps): 6 s on 16 vCPUs (AMD EPYC).", "r²SCAN single point with band energies (18 atoms, 30 k-points, bands at 75 k-points): 9 s on 16 vCPUs (AMD EPYC).", "r²SCAN single point with band energies (18 atoms, 30 k-points, bands at 5 k-points): 9 s on 4 vCPUs (AMD EPYC).", "Together these used 9.4 vCPU-minutes."]}}